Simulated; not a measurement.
{"what": "Modifying a surface, as before an etch: O replaced by 2 F, on fluorinated rutile GeO₂(110), with 5.6 terminal F and 5.6 bridging F per nm²", "coverage": "1 exchange in the cell, which is 0.9 per nm², or 1/6 for each (1×1) cell of the unreconstructed face", "series": "The coverage changes, through 1, 2, 3, 4 and 6 in the cell.", "method": "Plane-wave PAW DFT in our DFT code, with a smooth cutoff centred on 570 eV, a Γ-centred 2×2 mesh, a dipole correction, and Gaussian smearing of 0.02 eV, extrapolated to zero. Slabs and gases were relaxed in r²SCAN+rVV10. RPBE, rev-vdW-DF2 and HSE06 are single points on the r²SCAN+rVV10 structures and lattice, and of those only rev-vdW-DF2 has dispersion. The cell keeps the untreated lattice, so a modified layer can be strained. Energies have no zero-point, thermal or spin–orbit terms, and none is a barrier. Each slab's energy had a search for lower electronic states, spin-polarised ones included (a lighter one in HSE06). Each gas is the lowest of a few shapes, in each functional's own lowest spin, which needn't be the measured ground state.", "starting_surface": "F₂₄Ge₄₈O₈₄, over 107.1 Å². The slab was cut from the bulk crystal, with 4 trilayers, of which the lowest 2 are held. Some of the top layer's O were each exchanged for two F, at places that were sought with the learned potential PET-MAD and ranked in r²SCAN+rVV10. Its back has the same ending, which is held too. Binding on this face changes with the number of layers. On the bare slab, split water is bound about 0.1 eV (7%) more weakly than with five or six.", "search": "Basin hopping with short anneals, on the learned potentials PET-MAD-XS and PET-MAD-S (1.6), which have no spin, tried 4,856 structures, with the added atoms on the surface, in its bonds and beneath it. The lowest structures at a neighbouring coverage (after a further search) were also tried here, first on a learned potential. The surface's own atoms could move, but none was added or lost beyond the exchange, which fixes only the net composition. A structure didn't count if a molecule had come off, if two like added atoms had bonded, if one lay among the held atoms, or if it stood over 6 Å above the starting top. DFT calculated 8 of them and relaxed 2, with PET-MAD-S choosing the optimiser's steps. The lowest in this cell needn't be the real surface's form, nor one that it can reach.", "known_errors": "This surface's values haven't been checked against measurements. On elemental metals, r²SCAN+rVV10 overbound 14 measured adatoms by a mean 12% of their bonds (0.41 eV), and RPBE erred by 5%. Against nine measured enthalpies of reactions among main-group gases, the bare electronic energies were off by a mean 2% (0.16 eV) in r²SCAN+rVV10, 8% in RPBE, 5% in rev-vdW-DF2 and 2% in HSE06. Against four of tungsten's fluorides, which also lack spin–orbit coupling, r²SCAN+rVV10 overbound by a mean 7% (0.9 eV). Removal energies haven't been checked against measurements, and aren't etch rates. They can jump by several eV between coverages, with how well the hole heals. Of about 1,600 whose remaining atoms another calculation also reached, a fifth were over 10% lower with the rest in its lowest known form. RPBE's removal energies can be far below the others'. In one test each on Si, TiN and HfO₂, relaxing the slabs in RPBE at its own volume raised them by 1, 5 and 19% (up to 0.65 eV), which closed under a fifth of that difference. A second search, twice as hard and from another seed, ended over 0.05 eV a cell above or below the first in 3 of 78 plain overlayers, and in 33 of 76 rebuilt layers. Those 33 differed by a median 3% of the mean reaction energy (0.04 eV), and four by over 10%. On the same structures and one k-point, VASP differed from our DFT code by a mean 0.7% in both 173 reaction energies (0.01 eV) and 100 removal energies (0.03 eV). Lower structures can still have been missed. A rebuilt layer's shift of levels depends on the structure that its search ended in, which all the methods share. In 76 such layers a second search moved it by a mean 22% (0.24 eV) in r²SCAN+rVV10, and by up to 2 eV, with a change of sign. It moved 78 plain overlayers' shifts by a mean 4%, and seven of those by 0.05 to 0.5 eV.", "lowest_structure_in_r²SCAN+rVV10": "Back bonds broken in the cell, besides those of the atoms that were exchanged: 3 (1 of them to the starting surface's bridging OH, NHₓ or F). Added atoms that lie beneath a neighbour: 0. Atoms other than H, N, O, S and halogens that lie over 1.2 Å from the starting places that they best match: 1 Ge (up to 2.1 Å; 1 lifted by over 1.5 Å, and at most 1.7). New bonds among the surface's own atoms: 1 Ge–F.", "reaction_energies_eV (negative is downhill)": [{"reaction": "O(surface) + 2 HF(g) → 2 F(surface) + H₂O(g)", "mean_from_the_starting_surface": {"r²SCAN+rVV10": 0.04, "RPBE": -0.03, "rev-vdW-DF2": 0.09, "HSE06": 0.17}, "methods_on_its_sign": "too near zero to tell"}, {"reaction": "O(surface) + F₂(g) → 2 F(surface) + 1/2 O₂(g)", "mean_from_the_starting_surface": {"r²SCAN+rVV10": -3.1, "RPBE": -3.06, "rev-vdW-DF2": -2.91, "HSE06": -3.03}, "methods_on_its_sign": "they agree"}], "taking_off_an_atom": {"about": "The energy to take one atom of the surface into the gas, alone or with ligands from within 5 Å. PET-MAD-S ranked up to 12 unlike atoms that have enough within that reach, mostly with only their own and the nearest others, and DFT relaxed what the easiest of those left behind. That had no further search, so each value is an upper bound on its reaction's energy in this cell. A lone atom was taken from a modified site. Bonds and moves are net changes, since a like atom can drop into the hole. Only these products were tried.", "from_this_surface": [{"leaves_as": "GeF₄(g)", "its_unpaired_electrons_in_r²SCAN+rVV10": 0, "energy_eV": {"r²SCAN+rVV10": 3.77, "RPBE": 1.17, "rev-vdW-DF2": 2.9, "HSE06": 2.66}, "methods_on_the_sign": "they agree", "bonds_cut": {"Ge–O": 5, "Ge–F": 4}, "net_bonds_gained_by_the_rest": {"Ge–O": 1}, "its_ligands": "It had 1 of its 4 ligands, and took 3 from other atoms.", "atoms_tried": 12, "largest_move_of_the_rest_Å": 1.57}]}, "the_modified_layer": {"about": "All in r²SCAN+rVV10, as means over each group. For the surface's own atoms, two numbers are the values before and after the modification. Bonds are judged by distance. A back bond joins two of the starting surface's atoms, other than H and terminal groups, and counts as broken once it's 25% longer or another atom has gone into it. ICOHP (more negative for a stronger covalent bond, and not a bond energy) and the bond order ICOBI come from our DFT code's own, still provisional projection, and compare only between bonds of the same elements. Bader's charges are left out where their basins are in doubt. Löwdin's depend on the projection, and show only trends. The starting surface already has atoms like the added ones, so which count as added, here and in the structure, goes only by matching their places, and differs from the net change. That also counts any contact that has only slipped across our limit for a bond, with hardly a move.", "added_atoms": [{"atoms": "1 F, bonded to 2 Ge", "height_over_those_Å": -0.12, "Bader_charge_e": -0.73, "Löwdin_charge_e": -0.41, "F–Ge": {"length_Å": 1.902, "ICOHP_eV": -4.56, "ICOBI": 0.37}}, {"atoms": "1 F, bonded to 1 Ge", "height_over_those_Å": 1.65, "Bader_charge_e": -0.65, "Löwdin_charge_e": -0.41, "F–Ge": {"length_Å": 1.68, "ICOHP_eV": -8.47, "ICOBI": 0.75}}], "net_change_in_the_count_of_F_atoms, by_their_bonds_to_atoms_other_than_H": {"F with 2": 2}, "lowest_and_highest_added_atom_over_the_starting_top_Å": [-1.87, 1.46], "mean_distance_to_the_nearest_like_added_atom_Å": {"F": 4.46}, "the_surface's_atoms": [{"atoms": "2 Ge, bonded to 1 F of the added atoms", "rise_Å": -0.02, "Bader_charge_e": [2.64, 2.66], "change_of_Löwdin_charge_e": 0.04, "back_bonds_an_atom": {"before": 5.0, "kept": 4.0, "lost_in_the_exchange": 1.0}, "kept_back_bonds": {"to": "O", "length_Å": [1.922, 1.899], "ICOHP_eV": [-5.27, -5.55], "ICOBI": [0.485, 0.508]}}, {"atoms": "1 lifted Ge, bonded to 1 F of the added atoms", "rise_Å": 1.74, "Bader_charge_e": [2.65, 2.65], "change_of_Löwdin_charge_e": 0.12, "back_bonds_an_atom": {"before": 6.0, "kept": 3.0, "broken": 2.0, "lost_in_the_exchange": 1.0}, "kept_back_bonds": {"to": "F, O", "length_Å": [1.872, 1.848], "ICOHP_eV": [-5.74, -6.21], "ICOBI": [0.512, 0.585]}}], "broken_back_bonds_in_the_cell": 3}, "levels_eV": {"about": "The edges are the highest filled and lowest empty levels on the mesh, from the vacuum over the top face. The whole slab's are often states of its untreated back, so the upper half's take only levels with a third or more of their weight above about the starting slab's middle, and can jump by 1 eV or more as a level crosses that share. They are a thin slab's, which may be surface states, and aren't the bulk's ionisation energy or electron affinity.", "edges": {"r²SCAN+rVV10": {"before": {"whole_slab": [-9.72, -6.94], "upper_half": [-9.72, -6.94]}, "after": {"whole_slab": [-9.4, -6.71], "upper_half": [-9.4, -6.71]}}, "HSE06": {"before": {"whole_slab": [-10.74, -6.68], "upper_half": [-10.74, -6.68]}, "after": {"whole_slab": [-10.39, -6.45], "upper_half": [-10.39, -6.45]}}}, "rise_of_the_vacuum_level_over_the_held_atoms'_potential": {"r²SCAN+rVV10": -0.24, "RPBE": -0.24, "rev-vdW-DF2": -0.24, "HSE06": -0.25}}, "other_structures": {"others_that_r²SCAN+rVV10_relaxed_to_within_0.01_to_0.2_eV_a_cell": 0}, "structure": {"about": "Relaxed in r²SCAN+rVV10, in Cartesian Å, and without its 108 deepest atoms.", "cell": [[10.619, 0.0, 0.0], [3.333, 10.083, 0.0], [0.0, 0.0, 32.0]], "added": ["F 11.11 1.58 16.45", "F 5.67 9.33 13.13"], "others": ["F 2.86 5.80 14.99", "F 6.51 0.81 14.99", "F 11.26 3.83 14.99", "F 7.48 9.17 14.97", "F 5.23 7.58 14.96", "F 9.09 2.34 14.96", "Ge 0.67 1.85 14.80", "O 2.39 1.72 14.50", "F 10.57 0.08 14.43", "F 4.68 3.36 14.37", "F 9.32 6.74 14.33", "F 6.98 5.04 14.33", "F 11.67 8.42 14.29", "Ge 2.85 5.87 13.27", "Ge 6.50 0.82 13.27", "Ge 7.56 9.20 13.26", "O 11.56 6.03 13.26", "O 9.25 4.38 13.25", "Ge 5.18 7.49 13.25", "Ge 3.41 2.43 13.25", "O 6.94 2.68 13.23", "O 3.31 7.72 13.21", "Ge 8.80 2.50 13.18", "O 4.59 0.96 13.18", "O 9.42 9.06 13.15", "O 4.74 5.68 13.15", "Ge 11.13 4.23 13.14", "O 10.70 2.39 13.14", "O 7.08 7.36 13.13", "O 8.38 0.68 13.12", "O 2.38 4.03 13.10", "Ge 10.52 7.58 13.07", "Ge 8.16 5.88 13.06", "Ge 5.80 4.16 13.06", "Ge 12.93 9.31 12.99", "O 4.63 3.28 11.98", "O 9.35 6.69 11.93", "O 7.00 5.00 11.92", "O 11.68 8.37 11.91", "F 2.39 1.68 11.88", "O 3.38 10.06 11.86", "O 7.49 9.23 11.32", "O 5.16 7.57 11.32", "O 6.47 0.85 11.31", "O 2.82 5.90 11.31", "O 8.80 2.54 11.29", "O 11.10 4.23 11.28"]}, "run_times": ["r²SCAN+rVV10 relaxation of the starting surface in our DFT code, with other functionals' single points (156 atoms): 746 s on 16 vCPUs (AMD EPYC).", "r²SCAN+rVV10 relaxations of a gas in our DFT code, with other functionals' single points, 5 runs (2 to 5 atoms): 71 to 1,851 s each on 8 vCPUs (AMD EPYC).", "relaxations with the treatment undone, on the learned potential PET-MAD-S (1.6): 140 s on 16 vCPUs (AMD EPYC 9755).", "HSE06 single points in our DFT code, from r²SCAN+rVV10's states, 2 runs (156 to 157 atoms): 59 to 78 s each on one H100.", "basin hopping on the learned potentials PET-MAD-XS and PET-MAD-S (1.6), 3 runs (157 atoms): 1,853 to 3,558 s each on 16 vCPUs (AMD EPYC, Intel Xeon).", "r²SCAN+rVV10 relaxations of a coverage's candidates in our DFT code, with other functionals' single points (157 atoms): 1,336 s on 16 vCPUs (AMD EPYC).", "relaxations with a learned potential, and not DFT (157 atoms): 1 s on one shared H100.", "r²SCAN+rVV10 relaxations of the surfaces that products leave behind, in our DFT code, with other functionals' single points (152 atoms): 921 s on 16 vCPUs (AMD EPYC)."]}